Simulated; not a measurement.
{"formula": "MgTaCo4", "space_group": "F-43m", "property": "Bader charges", "method": {"name": "r²SCAN, with Bader's analysis of the density", "program": "our DFT code", "known_error": "In our tests on over 100 crystals, our DFT code's and VASP's mean charges of an element differed by 0.01 e in the median, and by about 0.3 e at most, in perchlorates, where our DFT code's match a calculation with all the electrons."}, "notes": ["A Bader charge is not an oxidation state: in a salt it's usually smaller, and in an alloy it also counts how the atoms share the space.", "Our own script averages the atoms' charges, and gives any maximum of the density on a bond between two like atoms of a non-metal or metalloid to those atoms.", "Electrons between the atoms, as in an electride, count as an atom's unless the density has a maximum there.", "The values leave out spin–orbit coupling.", "The remaining notes are on the crystal's structure and ground state.", "r²SCAN puts the magnetic metals Cr, Fe and Co too low in energy beside many of their compounds, so one that has been made can seem unstable, most of all where that element is among its competing phases.", "r²SCAN can give a metal moments that are too large, or that the real one lacks, and can choose the wrong order."], "values": {"mean_charges_e": {"Mg": 1.59, "Ta": 0.9, "Co": -0.62}, "mean_basin_volumes_Å3": {"Mg": 5.1, "Ta": 16.2, "Co": 13.8}}, "structure": {"cell": {"a": 6.735}, "sites": [["Mg", "4a", 0, 0, 0], ["Ta", "4c", 0.25, 0.25, 0.25], ["Co", "16e", 0.6244, 0.6244, 0.6244]], "relaxed_in": "r²SCAN", "starting_structure": "a calculated one from the Alexandria database"}, "ground_state": {"method": "r²SCAN", "program": "our DFT code", "energy_above_hull_meV_per_atom": 46, "magnetic_order": "ferromagnetic"}, "run_times": {"this_property": ["Our DFT code, r²SCAN single point with Bader charges (6 atoms, 12×12×12 k-mesh, spin-polarised): 63 s on 4 vCPUs (AMD EPYC)."]}}